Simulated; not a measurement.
{"formula": "Ho2CuGe6", "space_group": "Amm2", "property": "surface energy and work function", "of": {"face": "(0 1 1)", "terminations": ["Ge, with Ge at 0.46 Å and Cu at 0.69 Å beneath it as cut", "Ge, with Ho at 0.49 Å, Ge at 0.94 Å and Ge at 1.40 Å beneath it as cut"]}, "method": {"name": "r²SCAN on a slab", "program": "our DFT code", "known_error": "In our r²SCAN tests, work functions were 0.2 eV too low on average and up to 0.7 (37 faces of 16 crystals), and five elements' mean surface energies within 21% of measurement; compounds' are untested."}, "notes": ["The surface stress is rough: in our test on one face of a metal, it went from 0.8 to 1.9 N/m with the mesh and the thickness.", "The cut breaks 13.7 Ho–Ge (2.97 to 3.16 Å), 11.4 Ge–Ge (2.51 to 2.85 Å), 4.6 Ho–Cu (3.08 Å) and 2.3 Cu–Ge (2.37 Å) bonds per nm², for the two new faces together.", "The slab's two sides differ, so its energy and stress are their means, and any pair of numbers is in the order of the terminations.", "The slab is bare and stoichiometric. A learned potential (PET-OMat) chose its cut and starting positions, from which r²SCAN relaxed it, with its middle held. A reconstruction may have been missed, and no other thickness was tried.", "The remaining notes are on the crystal's structure and ground state.", "Ho is calculated as trivalent, with its 4f electrons held in the core, so their moment and levels are left out. Its PAW file is pslibrary's, regenerated with an added f projector that was set by agreement with VASP."], "values": {"mean_surface_energy_J_per_m2": 0.88, "work_function_eV": [4.48, 4.07], "mean_tensile_surface_stress_averaged_over_directions_N_per_m": 1.2, "outer_atoms_move_out_from_slab_middle_A": [{"Ge": -0.34}, {"Ge": 0.03}]}, "structure": {"cell": {"a": 4.061, "b": 3.996, "c": 21.221}, "sites": [["Ho", "2a", 0, 0, 0], ["Ho", "2a", 0, 0, 0.3343], ["Cu", "2b", 0.5, 0, 0.5553], ["Ge", "2a", 0, 0, 0.6152], ["Ge", "2a", 0, 0, 0.731], ["Ge", "2b", 0.5, 0, 0.1157], ["Ge", "2b", 0.5, 0, 0.232], ["Ge", "2b", 0.5, 0, 0.4469], ["Ge", "2b", 0.5, 0, 0.8753]], "relaxed_in": "r²SCAN", "starting_structure": "a calculated one from the Materials Project", "slab": {"atoms": 27, "thickness_A": 11.8, "surface_cell": {"a": 4.06, "b": 10.8, "gamma": 90.0}}}, "ground_state": {"method": "r²SCAN", "program": "our DFT code", "energy_above_hull_meV_per_atom": 64, "magnetic_order_without_4f_moments": "none"}, "notes_on_the_results": {"notes": ["Another cut of this face gives 0.93 J/m², as the mean of its two sides."]}, "run_times": {"this_property": ["The learned potential PET-OMat, first guess at the structure, which DFT may not use (9 atoms): 6 s on 4 vCPUs (AMD EPYC).", "The learned potential PET-OMat, screening and relaxations of candidate slabs, 4 runs (at most 112 atoms): from 23 s (1 face) to 6.5 min (14 faces) on 16 vCPUs (AMD EPYC), summing to 9.1 min.", "Our DFT code, r²SCAN relaxation in a fixed cell, 5 runs (cell with vacuum): from 10 s (9 atoms, 90 k-points, 6 steps) to 3.8 min (54 atoms, 20 k-points, 7 steps) on 16 vCPUs, summing to 8.1 min.", "Our DFT code, r²SCAN single point, 7 runs: from 45 s (9 atoms, 1,344 k-points) to 4.2 min (54 atoms, 42 k-points, cell with vacuum) on 16 vCPUs (Intel Xeon), summing to 12 min.", "Our DFT code, r²SCAN single point, 2 runs (9 atoms, 196 k-points, cell with vacuum): 41 to 42 s each on 4 vCPUs (Intel Xeon).", "Together these used 8.0 vCPU-hours.", "These runs were for 5 cuts of its faces together."]}}